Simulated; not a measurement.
{"film": "amorphous In–Ga–Zn oxide (In:Ga:Zn = 10:1:1)", "defect": "one H in an oxygen vacancy", "method": "Plane-wave PAW DFT in VASP 6.6.1, with the potentials In_d, Ga_d_GW, Zn, O and H, at 450 eV, in a periodic amorphous cell of about 72 metal atoms, made self-consistent at the one k-point (¼, ¼, ¼). Each run begins with a rough one in PBEsol, which in a charged cell gives a BRMIX warning, as it starts from neutral atoms. Every run is a single point at a structure that r²SCAN relaxed in our DFT code, in a cell that a learned potential had quenched. A defect's structure is a minimum from a search about one site. It needn't be the lowest there, nor its charge the stable one. The cell has one defect for about 100 O, and a uniform background cancels any charge. Its O are matched to the perfect film's by the least movement, which also names any vacant site, and a distance from the defect is from the nearest of that site and its H. r²SCAN and LAK are meta-GGAs, and HSE06 is a screened hybrid. A quadrupole coupling, as NMR sees it, is C_Q = eQV_zz/h, where V_zz is the largest principal value in size of the electric field gradient at the nucleus, with the atoms at rest and no spin. η is that tensor's asymmetry, from 0 to 1, and near 1 the sign of C_Q means little. Q is 2.85783 for ²H, −25.58 for ¹⁷O, 772 for ¹¹⁵In, 107 for ⁷¹Ga and 122 for ⁶⁷Zn, in mb (Pyykkö, Mol. Phys. 116, 1328, 2018), the last good to 8%. The cores are frozen, so their polarisation is left out. The atoms described are any H, any hydroxyl's O, the nearest metal to any H on metal and, where electrons are trapped, the nearby metal or pair of metals whose spheres gain most s electrons in r²SCAN. Beside an H, those must also match the metals that hold the electrons in our DFT code. If that leaves no O or no metal, the most changed one is added, which is that within 4 Å whose 1s level the defect moves most, up or down. In, Ga and Zn count as bonded to O within 2.65, 2.35 and 2.5 Å, and to H within 2.45, 2.2 and 2.25, and H to O within 1.3.", "film's_making": "The film is modelled by 7 cubic, periodic and stoichiometric cells of 177 atoms, with no surface and no hydrogen of their own. A learned potential cooled each from a melt, at 30 K/ps from 1,900 to 700 K, at no pressure. Most compositions were cooled more slowly, but those like this one then tend to crystallise. 1 more of this film's cells was dropped for beginning to crystallise. r²SCAN relaxed the cells to zero pressure, though a cube keeps a shear stress of about 1 GPa, and aged them: it put a vacancy (neutral, and +2) or a proton at each O, or a hydride beside each metal atom, relaxed, undid that and relaxed again, and kept any form that was over 0.04 eV lower with no O–O or metal–metal bond. A wider search can still find lower ones. A sputtered or ALD film isn't made so, and its structure may differ.", "known_errors": "Against PySCF's r²SCAN with all electrons in 11 small molecules, the gradients at In, Ga and Zn were on average 10 to 12% too small with the usual potentials, and 2 to 4% with semicore ones, which free the next s and p shells. With either they were about 4% too small at O, and 3% too large at H. In four cells of amorphous InGaZnO₄, semicore potentials raised In's by 10%, Ga's by 9% and Zn's by 4%. No value here is corrected for that. In five defects' cells with the usual potentials, a cutoff of 600 eV or four k-points moved an element's in r²SCAN by under 1% on average. No larger cell was tried, and no second code has repeated a film.", "lab_check": "Against seven measured couplings of Zn, Ga and O in crystalline oxides and hydroxides, r²SCAN's median miss was 20%, which misses our bar of 15%, LAK's 20% and HSE06's 18%. r²SCAN's were 20 to 26% too small at three Ga, 43% at the one Zn, and up to 17% too large at three O. With semicore potentials, which we tried afterwards, its median miss was 18%. We found none at In or H, or in a film.", "series": "Quadrupole couplings: single H atoms in oxygen vacancies in amorphous In–Ga–Zn oxide (In:Ga:Zn = 10:1:1)", "cell": {"name": "cell 1, site 161", "atoms_with_no_defect": "In60 Ga6 Zn6 O105", "side_Å": 13.34, "film's_density_g/cm³": 6.57}, "charge": "+1", "hydrogen_is": "H on metal", "metals_about_the_vacant_site_in_the_perfect_film": "In3", "atoms_within_4_Å_of_the_defect_or_described_below,_by_their_numbers_in_this_cell,_xyz_in_Å": "the vacant site: 0.10 0.35 -0.19; H 176: 0.00 0.00 0.00; In 29: 0.24 1.19 1.54; In 27: 0.64 -1.64 -0.81; O 111: 1.91 1.67 0.26; O 126: -1.03 -2.35 0.68; O 102: 1.78 -0.35 -2.22; In 4: -2.15 1.61 -1.27; O 78: -0.60 -0.28 2.74; O 169: -2.86 0.50 0.36; O 175: -0.82 3.17 -0.59; O 114: -0.90 -2.25 -2.12; In 21: -2.31 -1.30 1.99; O 110: -0.84 1.95 -2.97; In 7: 3.23 0.85 -1.24; O 72: 1.63 -2.92 0.55; O 106: -1.35 2.41 2.15; In 32: 1.02 1.21 -3.54; In 6: 1.32 3.70 -0.68; O 135: 2.14 2.63 -2.32; O 122: 1.48 2.51 2.63; O 174: -2.91 0.06 -2.54; In 46: 0.27 -3.22 2.29", "nuclei": [{"nucleus": "²H of atom 176", "is": "an H on metal", "neighbours_(and_how_many_O_each_metal_has)": "In at 1.94 Å (5 O), In at 1.96 Å (4 O); nearest O at 2.55 and 2.65 Å", "C_Q_MHz": {"r²SCAN": 0.053, "LAK": 0.055, "HSE06": 0.055}, "η": {"r²SCAN": 0.21, "LAK": 0.2, "HSE06": 0.23}}, {"nucleus": "¹⁷O of atom 111", "is": "the most changed O within 4 Å", "neighbours_(and_how_many_O_each_metal_has)": "Ga at 1.92 Å (5 O), In at 2.15 Å (4 O), In at 2.16 Å (6 O), In at 2.31 Å (6 O)", "from_the_defect_Å": 2.29, "in_the_perfect_film": "Ga at 1.84 Å (4 O), In at 2.08 Å (5 O), In at 2.13 Å (5 O)", "moved_from_there_Å": 1.2, "in_the_perfect_film_in_r²SCAN": {"C_Q_MHz": 3.3, "η": 0.62}, "C_Q_MHz": {"r²SCAN": -1.5, "LAK": -1.32, "HSE06": -1.62}, "η": {"r²SCAN": 0.46, "LAK": 0.49, "HSE06": 0.41}}, {"nucleus": "¹¹⁵In of atom 27", "is": "the nearest metal to an H on metal", "neighbours": "O at 2.11, 2.12, 2.22, 2.35 and 2.37 Å; H at 1.94 Å; nearest metal In at 3.29 Å", "from_the_defect_Å": 1.94, "in_the_perfect_film": "O at 2.09, 2.10, 2.13, 2.25, 2.31 and 2.42 Å; nearest metal In at 3.28 Å", "moved_from_there_Å": 0.06, "in_the_perfect_film_in_r²SCAN": {"C_Q_MHz": 115, "η": 0.6}, "C_Q_MHz": {"r²SCAN": -107, "LAK": -107, "HSE06": -115}, "η": {"r²SCAN": 0.68, "LAK": 0.67, "HSE06": 0.62}}], "other_atoms_within_4_Å": {"columns": "the atom (and its neighbours), its distance from the defect in Å, C_Q in MHz in the perfect film in r²SCAN, the same here in r²SCAN, LAK and HSE06, and η here in r²SCAN", "rows": ["In 29 (4 O and 1 H, was 5 O) 1.93 253 281 276 294 0.33", "O 126 (In4) 2.65 2.37 2.35 2.20 2.50 0.57", "O 102 (In4) 2.73 2.63 2.27 2.04 2.44 0.53", "In 4 (5 O) 2.79 207 313 310 330 0.47", "O 78 (In2Ga) 2.82 4.94 5.14 4.84 5.34 0.44", "O 169 (In4) 2.93 1.83 3.23 2.88 3.49 0.26", "O 175 (In4) 3.00 1.70 1.93 1.84 2.00 0.78", "O 114 (In4) 3.22 -2.72 -2.73 -2.49 -2.92 0.23", "In 21 (6 O) 3.31 -121 180 178 188 0.61", "O 110 (In4) 3.34 -2.13 -2.23 -2.05 2.42 0.99", "In 7 (6 O, was 5 O) 3.35 -201 138 137 145 0.82", "O 72 (In3Zn) 3.39 3.50 3.62 3.33 3.89 0.41", "O 106 (In3) 3.43 4.36 4.10 3.84 4.30 0.46", "In 32 (5 O) 3.59 231 161 160 168 0.79", "In 6 (6 O) 3.60 262 208 206 219 0.82", "O 135 (In4, was In3) 3.73 4.21 -2.63 -2.47 -2.77 0.50", "O 122 (In2Ga) 3.81 4.66 4.88 4.49 5.13 0.39", "O 174 (In4) 3.82 3.55 4.79 4.34 5.10 0.24", "In 46 (6 O) 3.96 139 164 162 173 0.62"]}, "run_times": ["r²SCAN ground state, with core levels and field gradients, in VASP, 2 runs (177 atoms): 483 to 693 s each on 16 vCPUs (AMD EPYC).", "LAK ground state, with core levels and field gradients, in VASP (177 atoms): 979 s on 16 vCPUs (AMD EPYC).", "HSE06 ground state, with core levels and field gradients, in VASP (177 atoms): 3,633 s on 16 vCPUs (AMD EPYC)."]}